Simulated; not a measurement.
{"formula": "AgMg2AlSe4", "space_group": "I-42m", "property": "self-trapping of a carrier as a small polaron", "of": {"carrier": "electron"}, "method": {"name": "r²SCAN+rVV10 supercell at one k-point, searched from several distortions in PBEsol, with the carrier's self-interaction avoided by taking its energy from an orbital of the distorted, neutral cell and its forces from a run with a twentieth of it", "program": "VASP 6.6.1, with our DFT code for the permittivities", "known_error": "In 34 cases in oxides and halides, of which only three were free holes, it agreed with measurement on whether a carrier traps itself."}, "notes": ["A starting distortion around a single atom was calculated for Ag, Mg and Al, and for no other element.", "The remaining notes are on the crystal's structure and ground state.", "r²SCAN+rVV10 puts Cu's and Ag's filled d levels too high, so such a compound's gap is typically 0.6 to 1.1 eV too narrow, and can close."], "structure": {"cell": {"a": 5.972, "c": 11.287}, "sites": [["Ag", "2a", 0, 0, 0], ["Mg", "4d", 0, 0.5, 0.25], ["Al", "2b", 0, 0, 0.5], ["Se", "8i", 0.2305, 0.2305, 0.3775]], "relaxed_in": "r²SCAN+rVV10", "starting_structure": "a calculated one from the Alexandria database"}, "values": {"trapping_energy_eV": 0.0}, "ground_state": {"method": "r²SCAN+rVV10", "program": "our DFT code", "energy_above_hull_meV_per_atom": 10, "magnetic_order": "none"}, "notes_on_the_results": {"notes": ["The supercell has 48 atoms, and its images lie 11.0 Å apart. In that cell, at one mean-value k-point, away from Γ, VASP relaxed three starting distortions with PBEsol, in which none bound the electron, and then the likeliest of them with r²SCAN+rVV10. In r²SCAN+rVV10, at that k-point, the undistorted cell's lowest empty orbital is 57% on Se, 22% on Ag, 13% on Al and 8% on Mg, counting only what lies within spheres about the atoms, which would miss much of it if it is s-like.", "No self-trapped electron was found. From the likeliest starting structure it spread too far to count as localised in both functionals, even when the forces that it exerts on the atoms were artificially increased. So the trapping energy is given as 0. A large polaron, wider than the cell, isn't ruled out."]}, "run_times": {"this_property": ["Our DFT code, r²SCAN single point, 2 runs (8 atoms): 6 s (75 k-points) and 15 s (200 k-points) on 4 vCPUs (Intel Xeon).", "Our DFT code, r²SCAN single point with band energies, 2 runs (8 atoms, 75 k-points): 6 s (bands at 10 k-points) and 13 s (bands at 50 k-points) on 4 vCPUs (Intel Xeon).", "Our DFT code, r²SCAN DFPT Γ-point phonons, permittivity and Born charges with their ground state (8 atoms, 75 k-points, further k-points of its own for the field's response): 67 s on 4 vCPUs (Intel Xeon 6975P-C).", "pydefect, finite-size charge corrections: 3 s on 4 vCPUs (AMD EPYC)."]}}